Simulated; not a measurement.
{"formula": "LiB5O7(OH)2", "space_group": "P2_1/c", "property": "elastic stiffness", "method": {"name": "r²SCAN, from the stresses under strains of about 1% with the atoms relaxed, at 0 K", "program": "dft", "known_error": "In our tests of r²SCAN on semiconductors and insulators without moments, the bulk modulus was typically 6% from the measured one (167 crystals), and the shear modulus 4%, mostly too high (57)."}, "notes": ["The constants are the independent ones, in Voigt's notation, with x along a and y in the plane of a and b.", "The first three moduli are a polycrystal's, as Hill's means of Reuss's and Voigt's bounds, and they give the sound speeds and the Debye temperature. The hydrostatic bulk modulus is a single crystal's, in the limit of zero pressure. The minimum conductivity is Cahill's estimate of what vibrations alone would carry in the same solid fully disordered, at high temperature, and isn't the crystal's.", "An elastically stable crystal can still have unstable vibrations.", "The remaining notes are on the crystal's structure and ground state.", "The gap in r²SCAN is typically 20 to 30% too narrow, by our tests."], "caution": "Some of these results are doubtful; see the notes after them.", "structure": {"cell": {"a": 5.507, "b": 9.065, "c": 13.578, "beta": 91.92}, "sites": [["Li", "4e", 0.0255, 0.0913, 0.1977], ["H", "4e", 0.1598, 0.7403, 0.9225], ["H", "4e", 0.3802, -0.003, 0.0819], ["B", "4e", 0.0153, 0.1674, 0.3991], ["B", "4e", 0.2204, 0.1394, 0.9905], ["B", "4e", 0.265, 0.0379, 0.657], ["B", "4e", 0.3157, 0.1761, 0.8144], ["B", "4e", 0.4015, 0.7011, 0.8192], ["O", "4e", 0.0397, 0.2443, 0.9822], ["O", "4e", 0.149, 0.1948, 0.3192], ["O", "4e", 0.1479, 0.5565, 0.0935], ["O", "4e", 0.1948, 0.0616, 0.7511], ["O", "4e", 0.2003, 0.7328, 0.3553], ["O", "4e", 0.2419, 0.0665, 0.0791], ["O", "4e", 0.3622, 0.1109, 0.9133], ["O", "4e", 0.459, 0.112, 0.6194], ["O", "4e", 0.4565, 0.7237, 0.7242]], "relaxed_in": "r²SCAN", "starting_structure": "a measured one from the Crystallography Open Database"}, "values": {"bulk_modulus_GPa": 30.0, "shear_modulus_GPa": 16.5, "young_modulus_GPa": 41.8, "poisson_ratio": 0.27, "elastically_stable": true, "elastic_constants_GPa": {"C11": 48.6, "C12": 27.5, "C13": 36.7, "C22": 39.3, "C23": 5.6, "C33": 87.1, "C44": 11.9, "C55": 38.8, "C66": 30.0, "C15": -17.6, "C25": 6.7, "C35": -44.2, "C46": 4.9}, "density_g_per_cm3": 2.03, "hydrostatic_bulk_modulus_GPa": 25.1, "bulk_modulus_bounds_GPa": [25.1, 35.0], "shear_modulus_bounds_GPa": [9.8, 23.2], "universal_anisotropy_index": 7.2, "bulk_over_shear_modulus": 1.82, "young_moduli_along_x_y_z_GPa": [15.0, 15.2, 29.9], "linear_compressibilities_along_x_y_z_per_TPa": [5.08, 15.4, 19.4], "longitudinal_sound_speed_km_per_s": 5.06, "transverse_sound_speed_km_per_s": 2.85, "mean_sound_speed_km_per_s": 3.17, "debye_temperature_K": 439, "minimum_lattice_thermal_conductivity_W_per_m_K": 1.3}, "ground_state": {"method": "r²SCAN", "program": "dft", "energy_above_hull_meV_per_atom": 0, "magnetic_order": "none"}, "notes_on_the_results": {"notes": ["The crystal is so anisotropic that its polycrystal's moduli are only a rough guide."]}, "run_times": {"this_property": ["r²SCAN relaxation in a fixed cell for the elastic constants, 9 runs (68 atoms, 36 k-points): from 24 s to 90 s (both of those: 7 steps) on 16 vCPUs, summing to 8.9 min."]}}